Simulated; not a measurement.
{"formula": "Mn3Co2RuAs3", "space_group": "Amm2", "property": "Bader charges", "method": {"name": "r²SCAN, with Bader's analysis of the density", "program": "our DFT code", "known_error": "In our tests on over 100 crystals, our DFT code's and VASP's mean charges of an element differed by 0.01 e in the median, and by about 0.3 e at most, in perchlorates, where our DFT code's match a calculation with all the electrons."}, "notes": ["Sites are numbered by element in the order of the structure's list, and are given only where an element's atoms differ by 0.05 e or more.", "A Bader charge is not an oxidation state: in a salt it's usually smaller, and in an alloy it also counts how the atoms share the space.", "Our own script averages the atoms' charges, and gives any maximum of the density on a bond between two like atoms of a non-metal or metalloid to those atoms.", "Electrons between the atoms, as in an electride, count as an atom's unless the density has a maximum there.", "The remaining notes are on the crystal's structure and ground state.", "r²SCAN puts the magnetic metals Cr, Fe and Co too low in energy beside many of their compounds, so one that has been made can seem unstable, most of all where that element is among its competing phases.", "r²SCAN can give a metal moments that are too large, or that the real one lacks, and can choose the wrong order.", "r²SCAN's large moments on Mn made several metals' volumes over 5% too large in our tests."], "values": {"mean_charges_e": {"Mn": 0.89, "Co": -0.03, "Ru": -0.37, "As": -0.74}, "charges_of_unlike_sites_e": {"As1": -0.56, "As2": -0.83}, "mean_basin_volumes_Å3": {"Mn": 10.9, "Co": 11.8, "Ru": 16.3, "As": 16.9}}, "structure": {"cell": {"a": 3.654, "b": 10.644, "c": 6.345}, "sites": [["Mn", "2a", 0, 0, 0], ["Mn", "4d", 0, 0.209, 0.3759], ["Co", "4e", 0.5, 0.1241, 0.7203], ["Ru", "2b", 0.5, 0, 0.3423], ["As", "2a", 0, 0, 0.6019], ["As", "4e", 0.5, 0.1704, 0.0845]], "relaxed_in": "r²SCAN", "starting_structure": "a calculated one, made by putting other elements into a structure from the Materials Project or the Crystallography Open Database and relaxing it with the learned potential PET-OMat"}, "ground_state": {"method": "r²SCAN", "program": "our DFT code", "energy_above_hull_meV_per_atom": 46, "magnetic_order": "ferromagnetic"}, "run_times": {"this_property": ["Our DFT code, r²SCAN single point with Bader charges (9 atoms, 720 k-points, spin-polarised): 82 s on 16 vCPUs (AMD EPYC)."]}}